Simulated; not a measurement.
{"formula": "La3P2Se", "space_group": "P-3m1", "property": "electric field gradients and quadrupole couplings", "method": {"name": "r²SCAN+rVV10", "program": "dft", "known_error": "In our tests on 74 crystals, 83 quadrupole couplings of various elements lay typically 10% from the measured ones, and within 25% four times in five, though small ones can be far off."}, "notes": ["The gradients are for atoms at rest. Vzz is the tensor's principal value of largest size. A coupling is the size of eQVzz/h, for the isotope's tabulated quadrupole moment Q (Stone, IAEA, INDC(NDS)-0833, 2021). A site's number counts its element's sites in the structure's order."], "caution": "Some of these results are doubtful; see the notes after them.", "values": {"sites": {"La1": {"Vzz_1e21_V_per_m2": -0.64, "asymmetry": 0.0, "Vzz_axis": "along c", "isotope": "139La", "quadrupole_coupling_size_MHz": 3.17, "highest_NQR_line_MHz": 0.678}, "La2": {"Vzz_1e21_V_per_m2": 1.09, "asymmetry": 0.0, "Vzz_axis": "along c", "isotope": "139La", "quadrupole_coupling_size_MHz": 5.44, "highest_NQR_line_MHz": 1.17}, "P": {"Vzz_1e21_V_per_m2": 0.54, "asymmetry": 0.0}, "Se": {"Vzz_1e21_V_per_m2": -1.12, "asymmetry": 0.0}}}, "structure": {"cell": {"a": 4.274, "c": 10.548}, "sites": [["La", "1a", 0, 0, 0], ["La", "2d", "1/3", "2/3", 0.319], ["P", "2d", "1/3", "2/3", 0.8327], ["Se", "1b", 0, 0, 0.5]], "relaxed_in": "r²SCAN+rVV10", "starting_structure": "a calculated one from the Open Quantum Materials Database"}, "ground_state": {"method": "r²SCAN+rVV10", "program": "dft", "energy_above_hull_meV_per_atom": 0, "magnetic_order": "none"}, "notes_on_the_results": {"notes": ["At P and Se, a coarser mesh of k-points may change the gradient by up to a quarter, or by 0.04 × 10²¹ V/m² where it is small."]}, "run_times": {"this_property": ["r²SCAN+rVV10 single point with electric field gradients, 2 runs (6 atoms): 8 s (2,888 k-points) and 8 s (1,125 k-points) on 16 vCPUs (AMD EPYC)."]}}